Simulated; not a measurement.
{"material": "amorphous AlN", "defect": "Cu in place of Al", "method": "These results are calculated by density functional theory, in the hybrid HSE06 unless a key names another functional. The film is modelled by 6 periodic cells, with no surface, which were chosen from 12 for a low energy and a wide gap. First the learned potential PET-MAD-S 1.6 quenched them from the melt at about 100 K/ps, with springs to keep hot anions from pairing. r²SCAN then aged each by keeping whichever of over 100 local disturbances lowered it, and r²SCAN+rVV10 relaxed it to zero stress. Plain r²SCAN then relaxed its atoms once more. Each site is a random Al atom of a cell. The film only relaxes about the defect, and isn't melted or annealed with it, so an impurity that was there during growth may be bonded otherwise. Our plane-wave PAW DFT code relaxed each charge at fixed volume and spin, first in r²SCAN (500 eV) from distorted starts and from the neighbouring charges' structures, and then in HSE06 (450 eV) from the best of those, and at some sites also from the bond that two holes make in the cell with nothing added, at the k-point (¼, ¼, ¼), with Γ too for the band edges. Spin–orbit coupling and zero-point motion are left out. Charged cells have Kumagai and Oba's correction, and vertical levels that of Gake et al., both in our own code, with the film's dielectric constants from perturbation theory in r²SCAN, at Γ in one to three of its cells. A carrier that is trapped away from the defect gets a point charge of its own, even in a neutral cell. Where such a neutral has one pair and no spin, the defect's point charge is shifted by the dipole of the ions' moves. With a distant carrier the correction is rough, and can be off by more than the error stated below.", "known_error": "In our tests, mostly on vacancies, H and main-group guests in oxides and nitrides, a site's thermodynamic level in HSE06 moved by 0.05 eV in VASP at the same structures (root mean square), by 0.2 in a cell four times as large, and by 0.2 with 60% more starts, which moved a mean of six sites by 0.1. Most hardly moved, and a few by 1 eV or more. Those starts moved HSE06's vertical levels by 0.4 eV, and formation energies in both HSE06 and r²SCAN by 0.2, apart from two sites in Si₃N₄. Where we compared them, HSE06's gaps of such cells lay from about 1.5 eV under measured ones (SiO₂ and AlN) to about 1 over (Nb₂O₅), so whether a level near an edge is in a real film's gap isn't settled.", "check_against_measurements": "We found no measured level of an identified defect in an amorphous nitride. In HSE06, eleven vertical levels in amorphous oxides were 0.9 eV from measured absorption, photoemission and detrapping energies (root mean square), which misses our bar of 0.6, though an absorption also has the attraction that these leave out. The error in a change was 1.2 eV, against 2.1 for predicting none. HSE06's thermodynamic levels in two silicate glasses failed against redox potentials in melts: under 80% of pairs were in order, and changes were worse than predicting none. A melt compensates each charge and these cells don't, and the errors follow the defect's charge, by about 1 eV for each unit.", "definitions": "A level is the Fermi level at which two relaxed charges are equal in energy, whatever barrier lies between them. A vertical level keeps the atoms of its first charge, and has no attraction between electron and hole. Each method's edges are its own highest filled and lowest empty levels of the same cell with nothing added. They can be tail states, and they and the film's own traps can lie on the miscoordinated atoms that a fast quench leaves. U is the level at which a charge gains an electron less that at which it loses one. It is given only at sites where every carrier is on or beside the defect, and the spin on the Cu changes in both steps with no bond between anions made or broken, so its mean needn't be the difference of the mean levels. A carrier counts as spread if under about half of it lies in a sphere of 15 atoms' volume. So small a cell can't hold a shallow, hydrogen-like state. A state with no unpaired electron is spin-restricted. Some vertical levels' final states were also tried with two unpaired electrons, of parallel or opposed spins, and the lowest that is on or beside the defect counts. Each method has its own state of each charge, which is the lowest that it found before any correction, except that one with a spread carrier has to be 0.7 eV lower to count, and one with a carrier trapped elsewhere 0.5 eV. Charges that weren't tried can be lower, as the film itself can trap further carriers. A bond is any contact within 0.45 Å of the covalent radii's sum that no third atom bridges at over 80°. But two cations, or two anions, that have two N or O neighbours in common count as bonded only if they share a filled orbital near the gap. Formation energies have the Fermi level at the method's own valence edge, and exchange atoms with fcc Cu and fcc Al. They leave out what the glass itself gained, where undoing the defect shows a gain. If the Cu held all the change, its formal valence would be the charge plus 3.", "charges_tried": ["+1", "0", "−1", "−2"], "sites": 6, "levels": [{"charges": "+1/0", "above_valence_edge_in_hse06_ev": null, "below_conduction_edge_in_hse06_ev": null, "above_valence_edge_by_site_in_hse06_ev": [null, null, null, null, 1.08, 0.26], "above_valence_edge_where_all_carriers_are_on_or_beside_the_defect_in_hse06_ev": null, "above_valence_edge_in_r2scan_ev": null, "notes_on_hse06": ["At 3 of the 6 sites there is no value, as at charge +1 two holes may do better in the bond that they make in the cell with nothing added, which the search didn't settle.", "At 1 of the 6 sites there is no value, as our model of point charges can't reliably place the carriers of charge +1.", "At 1 of the 6 sites a carrier lies mainly on the film's atoms beyond the defect's first neighbours at charge +1 and 0, in a trap that the film has anyway or that the defect made.", "At 1 of the 6 sites the spin changes on the atoms beside the Cu, and hardly on the Cu itself."]}, {"charges": "0/−1", "above_valence_edge_in_hse06_ev": null, "below_conduction_edge_in_hse06_ev": null, "above_valence_edge_by_site_in_hse06_ev": [0.74, null, 0.55, 1.51, 0.75, 0.97], "above_valence_edge_where_all_carriers_are_on_or_beside_the_defect_in_hse06_ev": {"mean": 0.94, "standard_deviation": 0.41, "sites": 4}, "above_valence_edge_in_r2scan_ev": null, "notes_on_hse06": ["At 2 of the 6 sites the spin changes on the atoms beside the Cu, and hardly on the Cu itself.", "At 1 of the 6 sites there is no value, as at charge 0 two holes may do better in the bond that they make in the cell with nothing added, which the search didn't settle.", "At 1 of the 6 sites a carrier lies mainly on the film's atoms beyond the defect's first neighbours at charge 0, in a trap that the film has anyway or that the defect made."]}, {"charges": "−1/−2", "above_valence_edge_in_hse06_ev": {"mean": 2.4, "standard_deviation": 0.47, "sites": 6}, "below_conduction_edge_in_hse06_ev": {"mean": 1.12, "standard_deviation": 0.42, "sites": 6}, "above_valence_edge_by_site_in_hse06_ev": [2.6, 1.86, 2.03, 2.88, 2.08, 2.93], "above_valence_edge_in_r2scan_ev": {"mean": 1.82, "standard_deviation": 0.45, "sites": 6}}, {"charges": "+1/−1", "above_valence_edge_in_hse06_ev": null, "below_conduction_edge_in_hse06_ev": null, "above_valence_edge_by_site_in_hse06_ev": [null, null, null, null, 0.91, 0.62], "above_valence_edge_where_all_carriers_are_on_or_beside_the_defect_in_hse06_ev": null, "above_valence_edge_in_r2scan_ev": null, "notes_on_hse06": ["At 3 of the 6 sites there is no value, as at charge +1 two holes may do better in the bond that they make in the cell with nothing added, which the search didn't settle.", "At 1 of the 6 sites there is no value, as our model of point charges can't reliably place the carriers of charge +1.", "At 1 of the 6 sites a carrier lies mainly on the film's atoms beyond the defect's first neighbours at charge +1, in a trap that the film has anyway or that the defect made."]}], "vertical_levels": [{"from_charge": "+1", "to_charge": "0", "above_valence_edge_in_hse06_ev": null, "below_conduction_edge_in_hse06_ev": null, "above_valence_edge_by_site_in_hse06_ev": [null, null, null, null, null, 1.03], "notes_on_hse06": ["At 5 of the 6 sites there is no value, as a carrier lay away from the defect, the orbital nearest the gap wasn't the defect's, the changed state wasn't found on it, a calculation failed, or a relaxed state is in doubt. Any mean leaves such sites out."]}, {"from_charge": "0", "to_charge": "−1", "above_valence_edge_in_hse06_ev": {"mean": 1.69, "standard_deviation": 0.41, "sites": 4}, "below_conduction_edge_in_hse06_ev": {"mean": 1.87, "standard_deviation": 0.44, "sites": 4}, "above_valence_edge_by_site_in_hse06_ev": [1.31, null, 1.58, 2.27, null, 1.59], "notes_on_hse06": ["At 2 of the 6 sites there is no value, as a carrier lay away from the defect, the orbital nearest the gap wasn't the defect's, the changed state wasn't found on it, a calculation failed, or a relaxed state is in doubt. Any mean leaves such sites out."]}, {"from_charge": "−1", "to_charge": "0", "above_valence_edge_in_hse06_ev": {"mean": 0.48, "standard_deviation": 0.24, "sites": 3}, "below_conduction_edge_in_hse06_ev": {"mean": 3.12, "standard_deviation": 0.31, "sites": 3}, "above_valence_edge_by_site_in_hse06_ev": [0.27, null, null, 0.75, null, 0.43], "notes_on_hse06": ["At 3 of the 6 sites there is no value, as a carrier lay away from the defect, the orbital nearest the gap wasn't the defect's, the changed state wasn't found on it, a calculation failed, or a relaxed state is in doubt. Any mean leaves such sites out."]}, {"from_charge": "−1", "to_charge": "−2", "above_valence_edge_in_hse06_ev": {"mean": 3.21, "standard_deviation": 0.59, "sites": 6}, "below_conduction_edge_in_hse06_ev": {"mean": 0.31, "standard_deviation": 0.54, "sites": 6}, "above_valence_edge_by_site_in_hse06_ev": [3.38, 2.6, 2.81, 4.07, 2.72, 3.67], "notes_on_hse06": ["At 2 of the 6 sites it lies within the conduction band."]}, {"from_charge": "−2", "to_charge": "−1", "above_valence_edge_in_hse06_ev": {"mean": 1.5, "standard_deviation": 0.35, "sites": 6}, "below_conduction_edge_in_hse06_ev": {"mean": 2.01, "standard_deviation": 0.32, "sites": 6}, "above_valence_edge_by_site_in_hse06_ev": [1.75, 1.04, 1.22, 1.64, 1.41, 1.97]}], "u_by_charge_in_hse06_ev": {"−1": {"mean": 1.62, "standard_deviation": 0.35, "sites": 2}}, "states_in_hse06": [{"charge": "+1", "sites_by_where_its_carriers_lie": null, "sites_where_it_is_the_lowest_of_the_charges_tried_somewhere_in_the_gap": 2, "sites_where_the_lowest_charge_is_unknown_as_one_has_no_energy": 4, "sites_by_unpaired_electrons": null, "sites_by_element_with_most_spin": null, "sites_with_a_new_bond_between_anions": null, "spin_on_the_added_Cu_where_the_state_has_unpaired_electrons": null, "bonds_of_the_added_Cu": null, "formation_energy_in_r2scan_ev": null}, {"charge": "0", "sites_by_where_its_carriers_lie": null, "sites_where_it_is_the_lowest_of_the_charges_tried_somewhere_in_the_gap": 1, "sites_where_the_lowest_charge_is_unknown_as_one_has_no_energy": 4, "sites_by_unpaired_electrons": null, "sites_by_element_with_most_spin": null, "the_guests_spin_and_bonds_are_of": null, "spin_on_the_added_Cu_where_the_state_has_unpaired_electrons": null, "bonds_of_the_added_Cu": null, "formation_energy_in_r2scan_ev": null}, {"charge": "−1", "sites_by_where_its_carriers_lie": {"on or beside the defect": 6}, "sites_where_it_is_the_lowest_of_the_charges_tried_somewhere_in_the_gap": 2, "sites_where_the_lowest_charge_is_unknown_as_one_has_no_energy": 4, "sites_by_unpaired_electrons": {"1": 6}, "sites_by_element_with_most_spin": {"Cu": 6}, "spin_on_the_added_Cu_where_the_state_has_unpaired_electrons": {"mean": 0.63, "standard_deviation": 0.05, "sites": 6}, "bonds_of_the_added_Cu": {"N": {"mean_number": 3.7, "mean_length_angstrom": 2.02}}, "formation_energy_in_r2scan_ev": {"mean": 5.94, "standard_deviation": 0.53, "sites": 6}}, {"charge": "−2", "sites_by_where_its_carriers_lie": {"on or beside the defect": 6}, "sites_where_it_is_the_lowest_of_the_charges_tried_somewhere_in_the_gap": 2, "sites_where_the_lowest_charge_is_unknown_as_one_has_no_energy": 4, "sites_by_unpaired_electrons": {"0": 6}, "bonds_of_the_added_Cu": {"N": {"mean_number": 3.3, "mean_length_angstrom": 2.09}, "Al": {"mean_number": 0.2, "mean_length_angstrom": 2.69}}, "formation_energy_in_r2scan_ev": {"mean": 7.76, "standard_deviation": 0.81, "sites": 6}}], "film": {"cells": 6, "atoms_in_a_cell": {"Al": 54, "N": 54}, "atoms_of_all_its_cells_by_number_of_bonds_in_r2scan": {"Al": {"3": 6, "4": 301, "5": 17}, "N": {"3": 14, "4": 291, "5": 19}}, "density_in_r2scan_rvv10_g_per_cm3": 3.12, "static_dielectric_constant_in_r2scan": 9.81, "electronic_dielectric_constant_in_r2scan": 4.37, "gap_in_hse06_ev": 3.52, "gap_in_r2scan_ev": 2.77, "cells_found_to_trap_one_hole_stably_with_nothing_added_in_hse06": "6 of 6", "level_of_that_hole_above_valence_edge_in_hse06_ev": {"mean": 0.6, "standard_deviation": 0.09, "sites": 6}, "cells_found_to_trap_one_electron_stably_with_nothing_added_in_hse06": "5 of 6", "level_of_that_electron_above_valence_edge_in_hse06_ev": {"mean": 3.32, "standard_deviation": 0.23, "sites": 6}}, "run_times": ["a batch of r²SCAN relaxations in our DFT code, 110 runs (108 atoms): 9 to 551 s each on 16 vCPUs (AMD EPYC, Intel Xeon).", "a batch of r²SCAN single points in our DFT code, 6 runs (108 atoms): 7 to 10 s each on 16 vCPUs (AMD EPYC).", "a batch of HSE06 relaxations in our DFT code, 39 runs (108 atoms): 36 to 2,280 s each on 16 vCPUs (AMD EPYC).", "a batch of HSE06 single points in our DFT code, 12 runs (108 atoms): 16 to 437 s each on 16 vCPUs (AMD EPYC).", "a further HSE06 single point in our DFT code, 6 runs (108 atoms): 157 to 589 s each on 8 vCPUs (Intel Xeon).", "a further HSE06 single point in our DFT code (108 atoms): 222 s on 16 vCPUs (Intel Xeon).", "a further HSE06 relaxation in our DFT code, 2 runs (108 atoms): 545 to 563 s each on 16 vCPUs (Intel Xeon).", "a further r²SCAN relaxation in our DFT code (108 atoms): 22 s on 16 vCPUs (Intel Xeon).", "a further r²SCAN relaxation in our DFT code, 2 runs (108 atoms): 22 to 41 s each on 8 vCPUs (Intel Xeon).", "a further HSE06 single point in our DFT code, with no result (108 atoms): 1 s on 8 vCPUs (Intel Xeon)."]}